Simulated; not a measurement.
{"formula": "Na3LiTh2Se6", "space_group": "C2/m", "property": "relaxed structure and formation energy", "method": {"name": "r²SCAN+rVV10", "program": "our DFT code"}, "notes": ["A learned potential took the relaxation's first steps, and DFT finished it. No distortion of lower symmetry was looked for, except any that an order of spins or orbitals brings, so the crystal may be unstable against one.", "The values with spin–orbit coupling rest on a further run, with no atom moved. All the others leave it out. In our tests on ThN and ThTe, the coupling raised the formation energy by 0.01 eV per atom in our DFT code, but by 0.06 and 0.03 in VASP.", "The hull is built from a list of measured and predicted phases of these elements, in the same method. Most of those were relaxed by a learned potential and then loosely by DFT, which in a few left the potential's cell as it was.", "In our tests the cohesive energies of Th to Cm missed by up to 1 eV per atom.", "A label such as Na1 counts that element's sites, in the structure's order.", "The formation energy is relative to bcc Na, bcc Li, fcc Th and trigonal Se.", "Our list of phases has no other structure of this formula, so none was compared.", "Thorium has no stable isotope, so this crystal is radioactive.", "The gap in r²SCAN+rVV10 is typically 20 to 30% too narrow, by our tests."], "structure": {"cell": {"a": 7.294, "b": 12.621, "c": 7.254, "beta": 109.54}, "sites": [["Na", "2a", 0, 0, 0], ["Na", "4g", 0, 0.3368, 0], ["Li", "2d", 0, 0.5, 0.5], ["Th", "4h", 0, 0.1671, 0.5], ["Se", "4i", 0.2407, 0, 0.7367], ["Se", "8j", 0.2478, 0.3311, 0.7362]], "relaxed_in": "r²SCAN+rVV10", "before_relaxation": {"source": "a calculated one from the Alexandria database", "space_group": "C2/m", "cell": {"a": 7.362, "b": 12.737, "c": 7.371, "beta": 109.47}, "sites": [["Na", "2a", 0, 0, 0], ["Na", "4g", 0, 0.336, 0], ["Li", "2d", 0, 0.5, 0.5], ["Th", "4h", 0, 0.1669, 0.5], ["Se", "4i", 0.2379, 0, 0.7332], ["Se", "8j", 0.2469, 0.3305, 0.7315]]}}, "values": {"formation_energy_eV_per_atom": -1.743, "energy_above_hull_meV_per_atom": 9, "cohesive_energy_eV_per_atom": 4.57, "band_gap_eV": 2.74, "gap_is_direct": true, "least_direct_gap_eV": 2.74, "density_g_per_cm3": 5.35, "volume_Å3_per_atom": 26.22, "magnetic_order": "none", "formation_energy_with_spin_orbit_eV_per_atom": -1.744, "band_gap_with_spin_orbit_eV": 2.7, "least_direct_gap_with_spin_orbit_eV": 2.7, "dimensions_of_bonding": 3, "is_polar": false, "nearest_neighbours_Å": {"Th–Se": 2.9, "Li–Se": 2.95, "Na–Se": 3.0}, "neighbours": {"Na1": "6 Se (2 at 3.00 and 4 at 3.04 Å) [NaSe₆ octahedron]", "Na2": "6 Se (2 at 3.01, 2 at 3.03 and 2 at 3.04 Å) [NaSe₆ octahedron, angles 87 to 94°]", "Li": "6 Se at 2.95 Å [LiSe₆ octahedron]", "Th": "6 Se (4 at 2.90 and 2 at 2.91 Å) [ThSe₆ octahedron]", "Se1": "2 Th at 2.91 Å, 1 Li at 2.95 Å and 3 Na (1 at 3.00 and 2 at 3.01 Å)", "Se2": "2 Th at 2.90 Å, 1 Li at 2.95 Å and 3 Na (1 at 3.03 and 2 at 3.04 Å)"}, "lowest_mixture_of_other_formulas": [{"formula": "Na2ThSe3", "space_group": "C2/m", "share_of_atoms": 0.75, "formation_energy_eV_per_atom": -1.76, "structure_is_from": "Alexandria"}, {"formula": "Li2Se", "space_group": "Fm-3m", "share_of_atoms": 0.125, "formation_energy_eV_per_atom": -1.42, "structure_is_from": "the Materials Project"}, {"formula": "ThSe2", "space_group": "Pnma", "share_of_atoms": 0.125, "formation_energy_eV_per_atom": -2.036, "structure_is_from": "the Materials Project"}], "energy_above_that_mixture_meV_per_atom": 9}, "notes_on_the_results": {"notes": ["Through its 6 Se, each Na shares edges with 6 Na, 2 Li and 4 Th, and corners with 2 Li and 4 Th. Through its 6 Se, Li shares edges with 6 Na and 6 Th, and corners with 6 Na. Through its 6 Se, Th shares edges with 6 Na, 3 Li and 3 Th, and corners with 6 Na.", "No moments survive from a start with parallel spins.", "The band gap is direct, at the zone-boundary point k = (0, 1, 0). Here k is in the reciprocal axes of the conventional cell."], "on_the_method": {"known_error": "On compounds with a large volume per atom in our tests, it missed measured formation enthalpies by 0.06 eV per atom and volumes by 1.7% on average. Its competing phases and elements may have used any of our builds. Put on one zero, their energies agreed within 0.13 meV per atom in nine of ten, but about one magnetic run in fifty ended in another state."}}, "run_times": {"relaxation_and_ground_state": ["The learned potential PET-MAD, first guess at the structure, which DFT may not use (12 atoms): 14 s on 4 vCPUs (AMD EPYC).", "Our DFT code, r²SCAN+rVV10 single point, 2 runs (12 atoms): 8 s (3×3×3 k-mesh) and 16 s (36 k-points, spin-polarised) on 4 vCPUs (AMD EPYC).", "Our DFT code, r²SCAN+rVV10 relaxation, 2 runs (12 atoms): 9 s (5×5×5 k-mesh, 2 steps) and 10 s (36 k-points, 6 steps) on 16 vCPUs (AMD EPYC).", "Our DFT code, r²SCAN+rVV10 single point with band energies (12 atoms, 36 k-points, bands at 84 k-points): 9 s on 16 vCPUs (AMD EPYC).", "Our DFT code, r²SCAN+rVV10 single point with band energies (12 atoms, 36 k-points, bands at 16 k-points): 15 s on 4 vCPUs (Intel Xeon).", "Our DFT code, r²SCAN+rVV10+SOC single point with band energies (12 atoms, 3×3×3 k-mesh, bands at 11 k-points): 12 s on 16 vCPUs (AMD EPYC).", "Together these used 14 vCPU-minutes."]}}